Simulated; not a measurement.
{"formula": "ZnV2O4", "space_group": "P1", "property": "magnetic ground state among collinear orders", "method": {"name": "r²SCAN+U (U = 1 eV on V)", "program": "dft", "known_error": "On oxides and halides with a U in our tests, it told rightly whether a magnet has a net moment or is an antiferromagnet in 158 of 184, missed measured ordered moments by 0.3 μB on average, and gave an order to 10 of 11 that really have none. Its competing phases and elements may have used any of our builds. Put on one zero, their energies agreed within 0.13 meV per atom in nine of ten, but about one magnetic run in fifty ended in another state."}, "notes": ["The moments are spins alone, and a site's is that within a sphere whose radius is about 0.4 of its atom's shortest bond.", "A label such as V16 counts that element's sites, in the structure's order.", "In our tests on oxides, the gap in r²SCAN with a U missed measured ones by 0.5 eV on average, and was about as often too wide as too narrow.", "With a U, an order of the d orbitals can distort a crystal far more than it really does."], "caution": "Some of these results are doubtful; see the notes after them.", "values": {"magnetic_order": "ferrimagnetic", "kind_of_order_is_decided_in_this_method": true, "net_moment_μB_per_formula_unit": 1.0, "magnetisation_T": 0.16, "site_moments_μB": {"V16": 1.46, "V13": 1.5, "V12": -1.46, "V9": -1.46, "V8": 1.5, "V7": 1.5, "V4": 1.46, "V3": 1.49, "V6": -1.49, "V5": 1.53, "V1": 1.52, "V2": -1.55, "V10": 1.53, "V11": -1.46, "V14": -1.47, "V15": 1.55}, "list_of_orders": [{"order": "spins opposed in all of the V10–V13 pairs at 2.93 Å, none of the V11–V13 pairs at 2.93 Å, all of the V6–V8 pairs at 2.95 Å, none of the V5–V8 pairs at 2.95 Å, none of the V11–V8 pairs at 3.00 Å and none of the V16–V6 pairs at 3.44 Å", "energy_meV_per_magnetic_atom": -6.8}, {"order": "spins opposed in all of the V10–V13 pairs at 2.93 Å, none of the V11–V13 pairs at 2.93 Å, all of the V6–V8 pairs at 2.95 Å, none of the V5–V8 pairs at 2.95 Å, none of the V11–V8 pairs at 3.00 Å and all of the V16–V6 pairs at 3.44 Å", "energy_meV_per_magnetic_atom": -6.1}, {"order": "spins opposed in none of the V10–V13 pairs at 2.93 Å, all of the V11–V13 pairs at 2.93 Å, none of the V6–V8 pairs at 2.95 Å, all of the V5–V8 pairs at 2.95 Å, all of the V11–V8 pairs at 3.00 Å and none of the V16–V6 pairs at 3.44 Å", "energy_meV_per_magnetic_atom": -5.9}, {"order": "the ground state's order (spins opposed in none of the V10–V13 pairs at 2.93 Å, all of the V11–V13 pairs at 2.93 Å, all of the V6–V8 pairs at 2.95 Å, none of the V5–V8 pairs at 2.95 Å, all of the V11–V8 pairs at 3.00 Å and all of the V16–V6 pairs at 3.44 Å)", "energy_meV_per_magnetic_atom": -3.3}, {"order": "parallel spins", "energy_meV_per_magnetic_atom": 0}]}, "structure": {"cell": {"a": 5.949, "b": 5.959, "c": 19.765, "alpha": 98.15, "beta": 90.19, "gamma": 119.53}, "sites": [["Zn", "1a", 0, 0, 0], ["Zn", "1a", 0.0331, 0.5643, 0.0948], ["Zn", "1a", 0.1618, 0.3159, 0.4687], ["Zn", "1a", 0.2799, 0.0636, 0.844], ["Zn", "1a", 0.5354, 0.5657, 0.5938], ["Zn", "1a", 0.7518, 0.5004, 0.2508], ["Zn", "1a", 0.788, 0.0662, 0.3445], ["Zn", "1a", 0.908, 0.816, 0.7195], ["V", "1a", 0.0344, 0.5661, 0.5941], ["V", "1a", 0.0348, 0.0655, 0.5941], ["V", "1a", 0.074, 0.1304, 0.1884], ["V", "1a", 0.2469, 0.5005, 0.7511], ["V", "1a", 0.2873, 0.5668, 0.3439], ["V", "1a", 0.2888, 0.0634, 0.3437], ["V", "1a", 0.3212, 0.6302, 0.9398], ["V", "1a", 0.4144, 0.8159, 0.2206], ["V", "1a", 0.4984, 0.0005, 0.5019], ["V", "1a", 0.5376, 0.0681, 0.0944], ["V", "1a", 0.5393, 0.5637, 0.0948], ["V", "1a", 0.5718, 0.131, 0.6872], ["V", "1a", 0.6603, 0.3153, 0.9714], ["V", "1a", 0.7839, 0.0664, 0.8453], ["V", "1a", 0.7851, 0.567, 0.8447], ["V", "1a", 0.8239, 0.6303, 0.4358], ["O", "1a", 0.0766, 0.1761, 0.7842], ["O", "1a", 0.0804, 0.6896, 0.7864], ["O", "1a", 0.1115, 0.1941, 0.2859], ["O", "1a", 0.1225, 0.6996, 0.2842], ["O", "1a", 0.2075, 0.4359, 0.6529], ["O", "1a", 0.2124, 0.9366, 0.6536], ["O", "1a", 0.2453, 0.9382, 0.156], ["O", "1a", 0.2462, 0.4636, 0.1574], ["O", "1a", 0.3297, 0.6733, 0.5342], ["O", "1a", 0.333, 0.1926, 0.5363], ["O", "1a", 0.3553, 0.6918, 0.0374], ["O", "1a", 0.3678, 0.1975, 0.0353], ["O", "1a", 0.4618, 0.9362, 0.4037], ["O", "1a", 0.4659, 0.4363, 0.4021], ["O", "1a", 0.4915, 0.9628, 0.9081], ["O", "1a", 0.4928, 0.4382, 0.9067], ["O", "1a", 0.5735, 0.16, 0.2821], ["O", "1a", 0.5765, 0.6978, 0.2835], ["O", "1a", 0.6035, 0.6947, 0.7867], ["O", "1a", 0.6059, 0.1943, 0.7868], ["O", "1a", 0.7132, 0.4367, 0.1502], ["O", "1a", 0.7126, 0.9369, 0.1548], ["O", "1a", 0.736, 0.9388, 0.6528], ["O", "1a", 0.7391, 0.4578, 0.655], ["O", "1a", 0.8201, 0.6612, 0.0317], ["O", "1a", 0.8236, 0.1951, 0.0335], ["O", "1a", 0.8577, 0.1956, 0.5356], ["O", "1a", 0.8622, 0.6955, 0.5352], ["O", "1a", 0.9585, 0.4361, 0.906], ["O", "1a", 0.9587, 0.9357, 0.8995], ["O", "1a", 0.9882, 0.4382, 0.4019], ["O", "1a", 0.9929, 0.9578, 0.4041]], "relaxed_in": "r²SCAN+U (U = 1 eV on V)", "starting_structure": "a calculated one from the Materials Project"}, "ground_state": {"method": "r²SCAN+U", "program": "dft", "energy_above_hull_meV_per_atom": 102}, "notes_on_the_results": {"notes": ["By their coarse meshes of k-points, the list's energies can be several meV off.", "The crystal's relaxation began in space group Cm with 56 atoms in the primitive cell, and didn't keep that symmetry.", "The crystal lies 102 meV per atom above another structure of this formula, one from the Materials Project in space group I4_1/a.", "Spins are parallel out to 2.93 Å, and opposed in all of the V10–V11 pairs at 2.95 Å and in all of the V11–V13 pairs at 2.95 Å.", "This is the lowest state found from 58 collinear starts. The list's distances and energies, per V, are from rougher runs with fewer k-points, on the structure relaxed from parallel spins. With the two compared states relaxed and with the full k-points, this state lies 17.1 meV per V below parallel spins. The order that is lowest in the list has no final run to set against this one, so the pattern of the opposed spins is in doubt. The list leaves out further states, from −5.9 up.", "This order ends lower than in the list, after a relaxation that strains the crystal by up to 1.6% and shifts atoms by up to 0.09 Å.", "The electrons with a U may settle in several states, and this is the lowest that a search found in this cell. The orbitals with a U have less symmetry than the starting structure, and the atoms were free to follow."]}}